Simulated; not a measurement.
{"formula": "CaGa2As2", "space_group": "P6_3/mmc", "property": "point defect", "of": {"defect": "interstitial H"}, "method": {"name": "HSE06 supercell at one k-point, with the atoms held where r²SCAN left them after a search in PBEsol, and corrected for its size", "program": "VASP 6.6.1, with our DFT code for the band gap and the permittivities, and pydefect 0.10.1 for the correction", "known_error": "Hydrogen's levels were 0.09 eV from measured ones on average in eight semiconductors."}, "notes": ["Only its likeliest places were calculated, so a lower one may have been missed. Only the nearest neighbours are listed, so longer bonds may be left out.", "A shallow level's depth isn't the hybrid's own, since the model takes its mass and permittivity from the study in r²SCAN."], "caution": "Some of these results are doubtful; see the notes after them.", "values": {"host_band_gap_eV": 0.48, "stable_charges": [0, -1], "transition_levels": [{"charges": "0/-1", "above_valence_band_eV": 0.0, "below_conduction_band_eV": 0.48, "kind": "shallow acceptor"}]}, "structure": {"cell": {"a": 3.975, "c": 16.729}, "sites": [["Ca", "2a", 0, 0, 0], ["Ga", "4f", "1/3", "2/3", 0.1769], ["As", "4f", "1/3", "2/3", 0.6153]], "relaxed_in": "r²SCAN", "starting_structure": "a guess, made by putting other elements into another crystal's structure, and relaxing or resizing it with learned potentials"}, "ground_state": {"method": "r²SCAN", "program": "our DFT code", "energy_above_hull_meV_per_atom": 0, "magnetic_order": "none"}, "notes_on_the_results": {"notes": ["Charges from +1 to −1 were calculated, in a supercell of 70 atoms whose images lie 10.5 Å apart. There, at one mean-value k-point, away from Γ, VASP relaxed twelve defect structures with PBEsol, and then, with r²SCAN, the best at each charge that the defect held. A relaxation stops, often at its first step in the second functional, once it is predicted to gain under 4 meV more in the first or 8 meV in the second, and that gain is counted. One that runs out of steps may have up to 50 meV left. The size correction (after Kumagai and Oba) uses a static permittivity of 16 to 20 by axis, from our DFT code's perturbation theory with r²SCAN. That functional gives this crystal a direct gap of only 0.44 eV, so the permittivity is a rough one, from a coarse k-mesh that avoids the points of high symmetry.", "VASP then ran HSE06 on three of the defect's structures and on the perfect cell, with the atoms held. Those are the states that were stable in r²SCAN or might become so, and the hybrid hasn't tested any other charge. The valence-band top is the perfect cell's highest level, moved by r²SCAN's step from its k-point to the true top, and the gap of 0.5 eV is HSE06's by our DFT code.", "As the Fermi level rises through the gap, the defect's charge goes from 0 to −1. (0/−1) is shallow: no deeper state of its hole was found, and a hydrogen-like model with a calculated band mass of 0.15 free-electron masses binds it by under 0.01 eV. No positive state was found to be stable in the gap (though the crossing (+1/−1) lies only 0.03 eV inside the valence band).", "Counting from the valence-band top, the study from r²SCAN's energies, in the same gap, has (0/−1) shallow, under 0.01 eV from the valence-band top by a hydrogen-like model.", "At a charge of −1, it has 1 Ga at 1.66 Å, and one Ga atom has moved 0.9 Å towards it.", "The remaining notes are on the crystal's structure and ground state.", "In r²SCAN, a gap as narrow as this crystal's is often half the real one, or less."]}, "run_times": {"this_property": ["Our DFT code, r²SCAN single point (10 atoms, 72 k-points): 11 s on 4 vCPUs (Intel Xeon).", "Our DFT code, HSE06 single point with band energies, 2 runs (10 atoms, 98 k-points): 47 s (bands at 1 k-point) and 58 s (bands at 3 k-points) on 16 vCPUs (AMD EPYC).", "Our DFT code, r²SCAN single point with band energies (10 atoms, 128 k-points, bands at 4 k-points): 11 s on 4 vCPUs (Intel Xeon).", "Our DFT code, r²SCAN DFPT permittivity and Born charges with their ground state (10 atoms, 72 k-points): 87 s on 16 vCPUs (AMD EPYC).", "Our DFT code, r²SCAN DFPT Γ-point phonons with their ground state (10 atoms, 72 k-points): 12 min on 16 vCPUs (Intel Xeon).", "pydefect, finite-size charge corrections, 14 runs: 2 to 4 s each on 4 vCPUs, summing to 32 s.", "Its runs, timed or not, include those on the perfect crystal, and the semilocal search for the defect's structures."]}}